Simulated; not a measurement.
{"formula": "Rb2TlHoF6", "space_group": "I4/m", "property": "effective masses", "method": {"name": "r²SCAN without spin–orbit coupling or phonons, as the bare bands' conductivity masses, averaged over each edge's carriers at 300 K", "program": "Our DFT code and BoltzTraP2 26.3.1", "known_error": "Without spin–orbit coupling, masses in compounds of Tl, Pb, Bi, Po or At can be far off, and in our tests on two lead chalcogenides were about four times the measured ones or more."}, "notes": ["A carrier's mass is the harmonic mean over directions.", "The distance to the next band is the least at one k-point, among the states within 0.1 eV of the edge.", "Spin–orbit coupling on its heavy atoms can change the masses markedly.", "Real 4f levels, which are left out, can lie within the gap, and then take the place of a band edge.", "Coordinates of k are in the reciprocal axes of the conventional cell.", "The remaining notes are on the crystal's structure and ground state.", "Ho is calculated as trivalent, with its 4f electrons held in the core, so their moment and levels are left out. Its PAW file is pslibrary's, regenerated with an added f projector that was set by agreement with VASP.", "The gap in r²SCAN is usually too narrow, but the 4f levels that are left out, above all Pr's and Tb's, can really lie inside a wide gap, and make the real one narrower still.", "With spin–orbit coupling a gap in r²SCAN is usually too narrow, so it needn't be nearer the real one than the gap without.", "The ground state's values with spin–orbit coupling are our DFT code's without it, plus the changes that VASP finds in r²SCAN, since our DFT code can't add it with our PAW files that hold 4f electrons in the core."], "caution": "The crystal's structure or ground state is in some doubt; see the notes after the results.", "values": {"electron_mass_mₑ": 1.3, "electron_masses_by_direction_mₑ": {"in the ab plane": 1.8, "along c": 0.89}, "electron_density_of_states_mass_mₑ": 2.5, "effective_density_of_conduction_states_at_300_K_per_cm3": 9.6e+19, "conduction_bottom_at": "near k = (0, 0, 0.6)", "distance_to_the_next_conduction_band_eV": 0.74, "hole_mass_mₑ": 1.6, "hole_masses_by_direction_mₑ": {"in the ab plane": 2.0, "along c": 1.1}, "hole_density_of_states_mass_mₑ": 3.7, "effective_density_of_valence_states_at_300_K_per_cm3": 1.8e+20, "valence_top_at": "zone-boundary point k = (0.5, 0, 0.5)", "distance_to_the_next_valence_band_eV": 1.84}, "structure": {"cell": {"a": 6.532, "c": 9.638}, "sites": [["Rb", "4d", 0, 0.5, 0.25], ["Tl", "2a", 0, 0, 0], ["Ho", "2b", 0, 0, 0.5], ["F", "4e", 0, 0, 0.2762], ["F", "8h", 0.1996, 0.3639, 0]], "relaxed_in": "r²SCAN", "starting_structure": "a calculated one, made by putting other elements into a structure from the Materials Project or the Crystallography Open Database and relaxing it with the learned potential PET-OMat"}, "ground_state": {"method": "r²SCAN", "program": "our DFT code", "energy_above_hull_meV_per_atom": 32, "magnetic_order_without_4f_moments": "none"}, "notes_on_the_results": {"notes": ["The remaining notes are on the crystal's structure and ground state.", "The ground state's band edges weren't searched for again with spin–orbit coupling, so its gap with that may be too wide."]}, "run_times": {"this_property": ["Our DFT code, r²SCAN single point with band energies (10 atoms, 4×4×4 k-mesh, bands at 39 k-points): 15 s on 4 vCPUs (Intel Xeon).", "Our DFT code, r²SCAN single point with band energies, 4 runs (10 atoms, 4×4×4 k-mesh): from 9 s (bands at 320 k-points) to 14 s (bands at 260 k-points) on 16 vCPUs (Intel Xeon), summing to 47 s.", "BoltzTraP2, band interpolation and Boltzmann transport (10 atoms, 2 bands, 535 irreducible k-points): 5 s on 4 vCPUs (AMD EPYC).", "Together these used 14 vCPU-minutes."]}}